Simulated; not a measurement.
{"formula": "Li2GeO3", "space_group": "Cmc2_1", "property": "a first look at the phonon spectrum and its stability", "method": {"name": "harmonic phonons in a learned potential, starting from the crystal as relaxed in r²SCAN", "program": "the learned potential PET-MAD", "settings": {"potential": "PET-MAD"}, "run_in": "PET-MAD", "by_quantity": ["standard entropy: PET-MAD, harmonic, on a structure that the potential relaxed and DFT didn't, at 298 K", "heat capacity: PET-MAD, harmonic, at constant volume, on a structure that the potential relaxed and DFT didn't, at 298 K", "highest phonon at Γ without LO–TO splitting: PET-MAD, harmonic, on a structure that the potential relaxed and DFT didn't"], "in_general": "The potential, and not DFT, relaxes the crystal. Force constants come from moving each atom in a supercell. A potential has no electric fields or spins, so the LO–TO splitting is missing. In PET-MAD, 14 of 217 non-magnetic crystals known at room temperature have imaginary modes, and nine in ten of the stable ones' entropies lie within 8% of measured ones (CRC Handbook; Robie and Hemingway, 1995). The potential gives the forces, and no DFT is run. Our own scripts relax the crystal, and find the force constants and frequencies at the calculated wavevectors. phonopy interpolates, and the scripts sum over its modes."}, "notes": ["Harmonic phonons in the learned potential PET-MAD, which learned r²SCAN, from moving each atom in a supercell at least 10 Å across. The potential itself relaxed the crystal, to 10.54 Å³ per atom, and every value here is for that structure, which DFT didn't relax. The potential has no electric fields, so a polar insulator's LO–TO splitting is missing, and the top of its spectrum may be too low.", "Dispersion: every mode's frequency in cm⁻¹ along three lines from Γ, in the reciprocal axes of the conventional cell, up to the wave that doubles the primitive cell. A point with * is interpolated."], "structure": {"cell": {"a": 9.583, "b": 5.449, "c": 4.852}, "sites": [["Li", "8b", 0.1755, 0.158, 0], ["Ge", "4a", 0, 0.3209, 0.4912], ["O", "4a", 0, 0.3654, 0.862], ["O", "8b", 0.1532, 0.1814, 0.3973]], "relaxed_in": "r²SCAN", "starting_structure": "a measured one from the Crystallography Open Database"}, "values": {"has_no_imaginary_phonon_by_a_learned_potential": true, "lowest_optical_phonon_at_Γ_(negative_if_imaginary)_by_a_learned_potential_in_cm⁻¹": 156, "highest_phonon_at_Γ_without_the_LO_shift_by_a_learned_potential_in_cm⁻¹": 799, "lowest_phonon_among_the_waves_that_double_the_cell_(negative_if_imaginary)_by_a_learned_potential_in_cm⁻¹": 94, "most_imaginary_phonon_(negative_or_0_if_there_is_none)_by_a_learned_potential_in_cm⁻¹": 0, "top_of_the_phonon_spectrum_by_a_learned_potential_in_cm⁻¹": 856, "mean_phonon_frequency_by_a_learned_potential_in_cm⁻¹": 417, "ratio_of_the_lowest_phonon_gap's_upper_edge_to_its_lower_(1_if_there_is_no_gap)_by_a_learned_potential": 1.09, "zero-point_energy_by_a_learned_potential_in_meV_per_atom": 77.6, "vibrational_entropy_at_298_K_by_a_learned_potential_in_J/(K·mol_of_atoms)": 15.5, "harmonic_heat_capacity_at_298_K_by_a_learned_potential_in_J/(K·mol_of_atoms)": 17.7}, "notes_on_the_results": {"notes": ["Stability: no mode is imaginary at the wavevectors that were calculated, and the interpolation finds none between them, though it can miss a weak instability to a uniform strain.", "At Γ the optical modes are at 156, 172, 246, 250, 255, 265, 285, 290, 302, 323, 351, 372, 373, 374, 392, 393, 399, 436, 450, 457, 486, 492, 499, 499, 500, 501, 552, 662, 706, 785, 799, 799 and 799 cm⁻¹. The whole spectrum's top is 856 cm⁻¹.", "On the zone's boundary, where a wave doubles the cell, the lowest mode at each point is 94 cm⁻¹ at q = (1, 0, 0), 98 cm⁻¹ at q = (1/2, 1/2, 0), 109 cm⁻¹ at q = (0, 0, 1/2), 130 cm⁻¹ at q = (1/2, 1/2, 1/2) and 131 cm⁻¹ at q = (1, 0, 1/2). The softest has 68% of its kinetic energy on Ge and 28% on O, and moves the atoms mostly along b. Here q is in the reciprocal axes of the conventional cell.", "Branches, with each element's share of their kinetic energy: 30 from 0 to 605 cm⁻¹ (43% O, 40% Li, 17% Ge); 2 from 662 to 750 cm⁻¹ (86% O, 11% Ge); 4 from 783 to 856 cm⁻¹ (85% O, 13% Ge). The widest gap between them spans 57 cm⁻¹. The lowest gap runs from 605 to 662 cm⁻¹, and the frequency of its upper edge is 1.09 times that of its lower edge.", "The mean frequency is 417 cm⁻¹. By element it is 419 for Li, 287 for Ge and 459 for O. At 298 K the root-mean-square displacement along one axis, averaged over all directions, is 0.107 Å for Li, 0.071 Å for Ge and 0.088 Å for O.", "The zero-point energy is 77.6 meV per atom, and the vibrational free energy, with it, is 58 meV per atom at 298 K, −15 at 600 K and −166 at 1000 K. At 298 K the entropy is 15.5 and the heat capacity at constant volume 17.7 J/(K·mol of atoms), which is 71% of 3R. These leave out anharmonicity, thermal expansion and any part of the electrons or spins.", "Along (ζ, 0, 0), ζ = 0: 0 (×3), 156, 172, 246, 250, 255, 265, 285, 290, 302, 323, 351, 372, 373, 374, 392, 393, 399, 436, 450, 457, 486, 492, 499, 499, 500, 501, 552, 662, 706, 785, 799, 799, 799; ζ = 1/2*: 41, 61, 99, 143, 187, 215, 226, 234, 262, 282, 312, 319, 327, 339, 354, 371, 384, 392, 392, 414, 439, 453, 465, 481, 488, 492, 497, 502, 545, 558, 662, 708, 784, 798, 813, 831; ζ = 1: 94, 101, 126, 135, 190, 197, 206, 223, 249, 290, 316, 317, 329, 338, 365, 368, 378, 386, 403, 420, 446, 455, 464, 470, 487, 488, 494, 505, 562, 577, 663, 710, 785, 795, 835, 856.", "Along (0, ζ, 0), ζ = 0: as above; ζ = 1/2*: 103, 106, 124, 131, 184, 199, 205, 211, 273, 280, 318, 321, 330, 336, 359, 365, 366, 379, 384, 425, 442, 452, 458, 480, 494, 498, 501, 525, 542, 598, 665, 744, 784, 795, 825, 834; ζ = 1: 94, 101, 126, 135, 190, 197, 206, 223, 249, 290, 316, 317, 329, 338, 365, 368, 378, 386, 403, 420, 446, 455, 464, 470, 487, 488, 494, 505, 562, 577, 663, 710, 785, 795, 835, 856.", "Along (0, 0, ζ), ζ = 0: as above; ζ = 1/4: 60, 65, 105, 145, 162, 195, 200, 217, 250, 302, 302, 304, 323, 346, 367, 381, 396, 396, 398, 404, 454, 457, 481, 497, 500, 506, 506, 508, 556, 565, 711, 737, 787, 799, 799, 810; ζ = 1/2: 109 (×2), 117 (×2), 152 (×2), 173 (×2), 279 (×2), 300 (×2), 342 (×2), 355 (×2), 396 (×2), 411 (×2), 458 (×2), 497 (×2), 510 (×2), 514 (×2), 564 (×2), 725 (×2), 798 (×2), 799 (×2)."]}, "run_times": {"this_calculation": ["The learned potential PET-MAD, relaxation, and finite-displacement phonons in a supercell (192 atoms, 72 displacements): 53 s on 4 vCPUs (AMD EPYC).", "phonopy, phonon spectrum and thermal properties from given force constants (12 atoms): 4 s on 4 vCPUs (AMD EPYC).", "phonopy, phonon dispersion from given force constants (12 atoms): 2 s on 4 vCPUs (AMD EPYC).", "Together these used 3.9 vCPU-minutes."]}}